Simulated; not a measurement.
{"formula": "Co3Ni13", "space_group": "Amm2", "property": "electric field gradients and quadrupole couplings", "method": {"name": "r²SCAN", "program": "our DFT code", "known_error": "In our tests on 74 crystals, none a known magnet or with a U, 83 quadrupole couplings lay typically 10% from the measured ones, but small ones can be far off, and in four salts with nearly degenerate d orbitals Fe's Mössbauer splittings were mostly 1.6 to 3 times too large."}, "notes": ["The gradients are for atoms at rest. Vzz is the tensor's principal value of largest size. A coupling is the size of eQVzz/h, for the isotope's tabulated quadrupole moment Q (Stone, IAEA, INDC(NDS)-0833, 2021). A site's number counts its element's sites in the structure's order.", "The gradients are those of the magnetic state, whose order, uneven filling of the orbitals or slight distortion can give a site a gradient or an asymmetry that the structure's symmetry forbids. Where it makes a site's atoms differ, the largest is given. An NQR line leaves out the hyperfine field of that order, which would split it.", "The remaining notes are on the crystal's structure and ground state.", "r²SCAN puts the magnetic metals Cr, Fe and Co too low in energy beside many of their compounds, so one that has been made can seem unstable, most of all where that element is among its competing phases.", "r²SCAN can give a metal moments that are too large, or that the real one lacks, and can choose the wrong order."], "caution": "Some of these results are doubtful; see the notes after them.", "structure": {"cell": {"a": 4.92, "b": 8.053, "c": 8.525}, "sites": [["Co", "2a", 0, 0, 0], ["Co", "4c", 0.2481, 0, 0.2486], ["Ni", "2a", 0, 0, 0.4986], ["Ni", "2b", 0.5, 0, 0.0008], ["Ni", "2b", 0.5, 0, 0.4982], ["Ni", "4c", 0.2496, 0, 0.7499], ["Ni", "4d", 0, 0.2487, 0.3342], ["Ni", "4e", 0.5, 0.248, 0.333], ["Ni", "8f", 0.2507, 0.2484, 0.0835]], "relaxed_in": "r²SCAN", "starting_structure": "a calculated one from the Alexandria database"}, "values": {"sites": {"Co1": {"Vzz_1e21_V_per_m2": -1.72, "asymmetry": 0.98, "isotope": "59Co", "quadrupole_coupling_size_MHz": 17.4, "highest_NQR_line_MHz": 3.35}, "Co2": {"Vzz_1e21_V_per_m2": 2.06, "asymmetry": 0.95, "Vzz_axis": "along b", "isotope": "59Co", "quadrupole_coupling_size_MHz": 21.0, "highest_NQR_line_MHz": 4.05}, "Ni1": {"Vzz_1e21_V_per_m2": -1.94, "asymmetry": 0.61, "isotope": "61Ni", "quadrupole_coupling_size_MHz": 7.6, "highest_NQR_line_MHz": 4.03}, "Ni2": {"Vzz_1e21_V_per_m2": -2.0, "asymmetry": 0.01, "isotope": "61Ni", "quadrupole_coupling_size_MHz": 7.82, "highest_NQR_line_MHz": 3.91}, "Ni3": {"Vzz_1e21_V_per_m2": -0.63, "asymmetry": 0.45, "isotope": "61Ni", "quadrupole_coupling_size_MHz": 2.48, "highest_NQR_line_MHz": 1.28}, "Ni4": {"Vzz_1e21_V_per_m2": 1.22, "asymmetry": 0.55, "isotope": "61Ni", "quadrupole_coupling_size_MHz": 4.79, "highest_NQR_line_MHz": 2.52}, "Ni5": {"Vzz_1e21_V_per_m2": 0.51, "asymmetry": 0.57, "isotope": "61Ni", "quadrupole_coupling_size_MHz": 1.98, "highest_NQR_line_MHz": 1.04}, "Ni6": {"Vzz_1e21_V_per_m2": -0.31, "asymmetry": 0.69, "isotope": "61Ni", "quadrupole_coupling_size_MHz": 1.22, "highest_NQR_line_MHz": 0.656}, "Ni7": {"Vzz_1e21_V_per_m2": -0.41, "asymmetry": 0.85, "isotope": "61Ni", "quadrupole_coupling_size_MHz": 1.61, "highest_NQR_line_MHz": 0.898}}}, "ground_state": {"method": "r²SCAN", "program": "our DFT code", "energy_above_hull_meV_per_atom": 38, "magnetic_order": "ferromagnetic"}, "notes_on_the_results": {"notes": ["By Löwdin's projections, Co1's d orbitals hold 7.72 electrons, and dxy + dx²−y² − (dxz + dyz)/2 − dz² is −0.06, with z along the axis of Vzz; Co2's d orbitals hold 7.72 electrons, and dxy + dx²−y² − (dxz + dyz)/2 − dz² is +0.08, with z along the axis of Vzz. These counts move charge from anions to cations, so they compare only between sites with like neighbours, and to about 0.03 electron. A positive imbalance makes Vzz more positive, but uneven p orbitals, which aren't counted, often outweigh it.", "The gradient at Ni1, Ni2, Ni3, Ni4, Ni5, Ni6 and Ni7 is less sure than the known error says. In our repeats of gradients over 0.3 × 10²¹ V/m² that passed our other checks, our DFT code's and VASP's sizes differed by over a quarter at 17 of 48 sites of Ni and 12 of 44 of Ir, against 4% of all others.", "At Ni1, Ni2, Ni3, Ni4, Ni5, Ni6 and Ni7, a coarser mesh of k-points may change the gradient by up to a quarter, or by 0.04 × 10²¹ V/m² where it is small.", "Where the asymmetry is near 1, Vzz's sign and axis say little."]}, "run_times": {"this_property": ["Our DFT code, r²SCAN single point with electric field gradients, 2 runs (16 atoms, spin-polarised): 2.4 min (504 k-points) and 5.2 min (1,152 k-points) on 16 vCPUs (AMD EPYC).", "Our DFT code, r²SCAN single point (16 atoms, 504 k-points, spin-polarised): 3.5 min on 16 vCPUs (AMD EPYC).", "Together these used 3.0 vCPU-hours."]}}